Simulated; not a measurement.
{"formula": "K2LaNpO6", "space_group": "Fm-3m", "property": "refractive index and optical absorption", "method": {"name": "r²SCAN by independent particles, moved to HSE06's gap, without excitons, local fields, phonons or spin–orbit coupling", "program": "dft", "known_error": "In our tests on 54 crystals with direct gaps over 1.2 eV, it missed the refractive index measured below the gap by 3% on average, while Abbe numbers were about a quarter too high, and absorption near the edge was often only half the measured."}, "notes": ["The onsets share the error of HSE06's gap. In our three tests on gaps that end in an empty f level, HSE06 without spin–orbit coupling lay 0 to 1.1 eV above the measured optical gap.", "The remaining notes are on the crystal's structure and ground state.", "Where empty 5f levels set the gap, that in r²SCAN can be far narrower than a hybrid functional's, and we haven't tested it against measurement.", "With spin–orbit coupling a gap in r²SCAN is usually too narrow, so it needn't be nearer the real one than the gap without."], "caution": "Some of these results are doubtful; see the notes after them.", "values": {"refractive_index_at_long_wavelengths": 1.98, "electronic_permittivity": 3.93, "refractive_index_at_589_nm": 2.05, "abbe_number": 20, "onset_of_direct_absorption_at_1_per_μm_eV": 4.13, "onset_above_band_gap_eV": 0.97, "onset_of_direct_absorption_at_10_per_μm_eV": 4.37, "direct_absorption_at_589_nm_per_μm": 0, "efficiency_of_an_ideal_solar_cell_0.5_μm_thick_by_direct_absorption_percent": 0.1}, "structure": {"cell": {"a": 8.786}, "sites": [["K", "8c", 0.25, 0.25, 0.25], ["La", "4a", 0, 0, 0], ["Np", "4b", 0.5, 0.5, 0.5], ["O", "24e", 0.2708, 0, 0]], "relaxed_in": "r²SCAN", "starting_structure": "a calculated one from the Alexandria database"}, "ground_state": {"method": "r²SCAN", "program": "dft", "energy_above_hull_meV_per_atom": 26, "magnetic_order": "none"}, "notes_on_the_results": {"notes": ["Every transition is moved up by 1.76 eV, which makes the least direct gap 3.16 eV, as in HSE06. That is also its band gap.", "The transition across r²SCAN's least direct gap, at Γ, is forbidden or nearly so: its Kane energy 2|p|²/m is under 0.01 eV. The first transition at that point whose mean Kane energy is 1 eV or more lies 1.28 eV higher.", "Direct absorption that is under 1 per μm, but can still matter in a thick piece, begins at the least direct gap of 3.16 eV.", "Up to 10 eV, the mean ε₂, smoothed by 0.1 eV, has 6 peaks, of which the lowest in energy and the most prominent are 6.8 at 4.6 eV, 5.2 at 6.0 eV, 6.8 at 7.2 eV and 4.4 at 9.3 eV.", "Sunlight (AM1.5G) offers 1.2 mA/cm² above the band gap of 3.16 eV, of which a film 500 nm thick on a mirror, with no reflection at its front, absorbs 0.0. With only the radiative loss of a perfect absorber with that gap, a film's efficiency would be 0.1%. That is as uncertain as the absorption near the edge.", "The shift exceeds the gap that it corrects, so the strength of the absorption near the edge is uncertain. With an empty 5f shell, the real absorption can begin far under HSE06's gap. UO₃'s begins about 1 eV under it (Wei et al., Chem. Sci. 16, 6744, 2025), and uranyl salts absorb from 2.5 eV (Skrodzki et al., Sci. Rep. 8, 11629, 2018), though our HSE06 gives UO₂F₂ a gap of 5.0 eV. If p, d or f levels of Np form a band edge, spin–orbit coupling mixes them, which can brighten a weak or forbidden transition, though not one that parity forbids. r²SCAN misplaces the f levels of La and Np, so the transitions from or to them are unreliable.", "Spin–orbit coupling, which is left out, narrows the least direct gap by 0.44 eV, and may move the onsets by as much. The Abbe number would be lower, with the edge so near to blue light. A solar cell's efficiency could be far from this one."]}, "run_times": {"this_property": ["HSE06 single point with band energies (10 atoms, 5×5×5 k-mesh, bands at 3 k-points): 38 s on 16 vCPUs (Intel Xeon).", "r²SCAN single point with independent-particle optics, 2 runs (10 atoms, 5×5×5 k-mesh): 8 s (1 k-point for the optics, 38 empty bands) and 60 s (59 empty bands, k·p interpolation between the k-points) on 4 vCPUs (Intel Xeon).", "Together these used 15 vCPU-minutes."]}}